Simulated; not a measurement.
{"formula": "Cs2RbLuF6", "space_group": "Fm-3m", "property": "refractive index and optical absorption", "method": {"name": "r²SCAN by independent particles, moved to HSE06's gap, without excitons, local fields, phonons or spin–orbit coupling", "program": "dft", "known_error": "In our tests on 54 crystals with direct gaps over 1.2 eV, it missed the refractive index measured below the gap by 3% on average, while Abbe numbers were about a quarter too high, and absorption near the edge was often only half the measured."}, "notes": ["r²SCAN puts lutetium's filled 4f level too high, so it may form the valence top here or mix into it, where a real crystal's doesn't.", "The onsets rest on HSE06's gap, which is too narrow in such halides, and leave out excitons, which lower a real edge and so take back part of that error. In our tests on five, that gap lay from 1.5 eV under the measured edge of absorption to 0.3 above it.", "The remaining notes are on the crystal's structure and ground state.", "r²SCAN puts Lu's filled 4f levels above fluorine's 2p band, so a fluoride's gap can be too narrow in r²SCAN. In our tests two Lu fluorides' gaps lay 1.2 to 1.3 eV under those with Y in place of Lu, against 0.2 to 0.3 in HSE06.", "The gap of a halide in r²SCAN is typically 25 to 35% too narrow, by our tests."], "caution": "Some of these results are doubtful; see the notes after them.", "values": {"refractive_index_at_long_wavelengths": 1.45, "electronic_permittivity": 2.11, "refractive_index_at_589_nm": 1.46, "abbe_number": 100, "onset_of_direct_absorption_at_1_per_μm_eV": 8.47, "onset_above_band_gap_eV": 0.35, "onset_of_direct_absorption_at_10_per_μm_eV": 10.19, "direct_absorption_at_589_nm_per_μm": 0, "efficiency_of_an_ideal_solar_cell_0.5_μm_thick_by_direct_absorption_percent": 0.0}, "structure": {"cell": {"a": 9.575}, "sites": [["Cs", "8c", 0.25, 0.25, 0.25], ["Rb", "4a", 0, 0, 0], ["Lu", "4b", 0.5, 0.5, 0.5], ["F", "24e", 0.278, 0, 0]], "relaxed_in": "r²SCAN", "starting_structure": "a calculated one from the Open Quantum Materials Database"}, "ground_state": {"method": "r²SCAN", "program": "dft", "energy_above_hull_meV_per_atom": 7, "magnetic_order": "none"}, "notes_on_the_results": {"notes": ["Every transition is moved up by 2.17 eV, which makes the least direct gap 8.13 eV, as in HSE06. That is also its band gap, to within 0.02 eV.", "The transition across r²SCAN's least direct gap, at Γ, is weak: its Kane energy 2|p|²/m is 0.65 eV, as a mean over polarisations. That is summed over the 3 transitions within about 0.03 eV of the lowest. The first transition at that point whose mean Kane energy is 1 eV or more lies 1.75 eV higher.", "Direct absorption that is under 1 per μm, but can still matter in a thick piece, begins at the least direct gap of 8.13 eV.", "Up to 15 eV, the mean ε₂, smoothed by 0.1 eV, has peaks of 2.5 at 12.1 eV and 1.1 at 13.9 eV.", "Spin–orbit coupling, which is left out, narrows the least direct gap by 0.21 eV, and may move the onsets by as much.", "The remaining notes are on the crystal's structure and ground state.", "The crystal lies 7 meV per atom above another structure of this formula, one from our own calculations in space group R-3."]}, "run_times": {"this_property": ["HSE06 single point with band energies (10 atoms, 3×3×3 k-mesh, bands at 3 k-points): 10 s on 16 vCPUs (Intel Xeon).", "r²SCAN single point with independent-particle optics (10 atoms, 4×4×4 k-mesh, 97 bands, k·p interpolation between the k-points): 63 s on 4 vCPUs (Intel Xeon).", "r²SCAN single point with independent-particle optics (10 atoms, 4×4×4 k-mesh, 1 k-point for the optics, 32 empty bands): 16 s on 4 vCPUs (Intel Xeon).", "Together these used 7.9 vCPU-minutes."]}}